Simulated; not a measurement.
{"formula": "Mn2Ga", "space_group": "I4/mmm", "property": "magnetic ordering temperature, exchange couplings and magnons", "method": {"name": "r²SCAN linear response, with a classical Monte Carlo", "program": "The DFT code and UppASD 6.0.2"}, "notes": ["The spins are turned slightly, with all the electrons free to relax, and the energy is mapped on E = −Σ J e·e over pairs of unit vectors, so a positive J favours parallel spins.", "The model leaves out anisotropy, which can hold a collinear order against a small gain.", "The Curie–Weiss temperature is much rougher than an ordering temperature, and can have the wrong sign where couplings compete.", "A coupling's neighbours are the number of such pairs that an atom of its first site has, on average.", "The remaining notes are on the crystal's structure and ground state.", "r²SCAN can give a metal moments that are too large, or that the real one lacks, and can choose the wrong order.", "r²SCAN's large moments on Mn made several metals' volumes over 5% too large in our tests."], "caution": "Some of these results are doubtful; see the notes after them.", "structure": {"cell": {"a": 2.868, "c": 10.588}, "sites": [["Mn", "4e", 0, 0, 0.3333], ["Ga", "2a", 0, 0, 0]], "relaxed_in": "r²SCAN", "starting_structure": "a calculated one from the Alexandria database"}, "values": {"neel_temperature_K": null, "mean_field_temperature_K": null, "curie_weiss_temperature_K": -1590, "model_keeps_the_order": false, "magnon_bandwidth_meV": null, "mean_spins_with_what_they_induce_μB": {"Mn": 3.62}, "chief_couplings": [{"pair": "Mn–Mn", "distance_Å": 2.69, "neighbours": 4, "spins": "opposed", "J_meV": 55.5}, {"pair": "Mn–Mn", "distance_Å": 2.87, "neighbours": 4, "spins": "parallel", "J_meV": -104.6}, {"pair": "Mn–Mn", "distance_Å": 3.53, "neighbours": 1, "spins": "opposed", "J_meV": -48.8}, {"pair": "Mn–Mn", "distance_Å": 4.06, "neighbours": 4, "spins": "parallel", "J_meV": -44.7}, {"pair": "Mn–Mn", "distance_Å": 4.87, "neighbours": 8, "spins": "opposed", "J_meV": -24.0}, {"pair": "Mn–Mn", "distance_Å": 5.74, "neighbours": 4, "spins": "parallel", "J_meV": 25.7}]}, "measured": ["Measured on Mn2Ga (h): Curie-Weiss temperature -953 K (1113 to 1163 K)."], "ground_state": {"method": "r²SCAN", "program": "dft", "energy_above_hull_meV_per_atom": 51, "magnetic_order": "antiferromagnetic"}, "notes_on_the_results": {"notes": ["With all its spins parallel, the crystal lies 23 meV per spin above this order in r²SCAN, which is far more than in the model. So its spins don't follow the model, and none of these values can be relied on.", "In this calculation it is a metal.", "All of one atom's couplings add up to: Mn −481 meV. In such a sum each counts as positive where it favours this order. The model fades them out between 12 and 24 Å, and each sum is of the faded ones, though the chief couplings are given whole. In the model, parallel spins lie 36 meV per spin below this order, with the structure held.", "Cooled in UppASD, the model ends in a spiral or canted state, 470 meV per spin below this order. In that state the Mn–Mn pairs at 2.69 Å that are opposed in this order have a mean cosine of +0.12, and the Mn–Mn pairs at 2.87 Å that are parallel in this order have a mean cosine of −0.77.", "In a classical Monte Carlo (UppASD) the cooled state orders at 1000 K, against 1730 K in mean field. Since that state isn't the collinear order that was calculated, neither of its temperatures is given as a value. Couplings from small turns may not hold so far from the calculated order, so they suggest only that turning some spins would lower it.", "The response is on a k-mesh of 1,944 points, with a smearing of 0.1 eV.", "A metal's distant couplings converge slowly. In our test on 142 metals of up to 16 atoms, by the force theorem, a k-mesh 1.5 times as fine, with the couplings faded out by 36 Å, changed the mean-field temperature by a median 1%. It changed those stiffnesses and magnon speeds that we would give as values by a median 3%, and one in ten by over 14%, and it reversed the order's stability against small turns in 9 of the metals.", "The remaining notes are on the crystal's structure and ground state.", "Another structure of this formula, one built by analogy with a form of Ni₂Ga, in space group P3m1, lies 34 meV per atom below the crystal."]}, "run_times": {"this_property": ["r²SCAN single point (3 atoms, 400 k-points, spin-polarised, light settings): 5 s on 4 vCPUs (AMD EPYC).", "r²SCAN single point with exchange couplings (3 atoms, 1,944 k-points, spin-polarised): 19 min on 4 vCPUs (Intel Xeon).", "UppASD, classical Heisenberg Monte Carlo temperature scan with the model's ground state (2 spins and 2,644 couplings per cell, supercells of some thousands of spins): 20 min on 4 vCPUs (AMD EPYC).", "Together these used 2.6 vCPU-hours."]}}